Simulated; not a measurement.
{"formula": "RbZn4As3", "space_group": "R-3m", "property": "effective masses", "method": {"name": "r²SCAN without spin–orbit coupling or phonons, as the bare bands' conductivity masses, averaged over each edge's carriers at 300 K", "program": "The DFT code and BoltzTraP2 26.3.1"}, "notes": ["A carrier's mass is the harmonic mean over directions.", "The distance to the next band is the least at one k-point, among the states within 0.1 eV of the edge.", "Spin–orbit coupling splits a degenerate valence top, and can make the holes' density-of-states mass lighter."], "caution": "Some of these results are doubtful; see the notes after them.", "structure": {"cell": {"a": 4.168, "c": 35.956}, "sites": [["Rb", "3a", 0, 0, 0], ["Zn", "6c", 0, 0, 0.196], ["Zn", "6c", 0, 0, 0.4172], ["As", "3b", 0, 0, 0.5], ["As", "6c", 0, 0, 0.2636]], "relaxed_in": "r²SCAN", "starting_structure": "a guess, made by putting other elements into another crystal's structure, and relaxing or resizing it with learned potentials"}, "values": {"electron_mass_mₑ": 0.11, "electron_masses_by_direction_mₑ": {"in the ab plane": 0.078, "along c": 0.77}, "electron_density_of_states_mass_mₑ": 0.15, "effective_density_of_conduction_states_at_300_K_per_cm3": 1.4e+18, "conduction_bottom_at": "Γ", "distance_to_the_next_conduction_band_eV": 0.77, "hole_mass_mₑ": 0.47, "hole_masses_by_direction_mₑ": {"in the ab plane": 0.34, "along c": 2.6}, "hole_density_of_states_mass_mₑ": 1.0, "effective_density_of_valence_states_at_300_K_per_cm3": 2.6e+19, "valence_top_at": "Γ", "distance_to_the_next_valence_band_eV": 0.0}, "ground_state": {"method": "r²SCAN", "program": "dft", "energy_above_hull_meV_per_atom": 20, "magnetic_order": "none"}, "notes_on_the_results": {"notes": ["Two bands meet at the valence top, to within 5 meV.", "The gap of these bands, 0.29 eV, is well under HSE06's with spin–orbit coupling, 0.52, so a light band's mass is probably too light.", "The remaining notes are on the crystal's structure and ground state.", "The crystal lies 20 meV per atom above another structure of this formula, a measured one (COD 4326074) in space group P4/mmm.", "In r²SCAN, a gap as narrow as this crystal's is often half the real one, or less."], "on_the_method": {"known_error": "These bands' gap is far from HSE06's, which our tests don't cover, and a light band's mass can then be off by a factor of two or more."}}, "run_times": {"this_property": ["r²SCAN single point with band energies, 3 runs (8 atoms, 128 k-points): from 6 s (bands at 105 k-points) to 9 s (bands at 134 k-points) on 4 vCPUs (AMD EPYC), summing to 24 s.", "r²SCAN single point with band energies, 3 runs (8 atoms, 128 k-points): from 6 s (bands at 320 k-points) to 9 s (bands at 250 k-points) on 16 vCPUs, summing to 21 s.", "BoltzTraP2, band interpolation and Boltzmann transport (8 atoms, 5 bands, 505 irreducible k-points): 22 s on 4 vCPUs (Intel Xeon).", "Together these used 8.7 vCPU-minutes."]}}